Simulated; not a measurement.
{"formula": "C18H12N6NiS4", "space_group": "P-1", "property": "spin–orbit splittings at the band edges", "method": {"name": "r²SCAN with spin–orbit coupling", "program": "dft", "known_error": "In our tests on 11 semiconductors with no atom heavier than tellurium, r²SCAN's split-off energies were typically 5% under the measured ones (in Carrier and Wei, arXiv:cond-mat/0403409), while its gaps are usually too narrow, and its spin splittings have had only one test against measurement (Sakano et al., arXiv:1205.3005)."}, "notes": ["The bands, and so the gap, were made self-consistent with spin–orbit coupling, with no atom moved.", "The crystal has an inversion, which with time reversal keeps every level twofold, so no band's spins are split.", "Coordinates of k are in the reciprocal axes of the conventional cell."], "caution": "The crystal's structure or ground state is in some doubt; see the notes after the results.", "structure": {"cell": {"a": 7.321, "b": 8.87, "c": 9.236, "alpha": 115.4, "beta": 94.58, "gamma": 108.25}, "sites": [["Ni", "1a", 0, 0, 0], ["C", "2i", 0.1475, 0.4809, 0.2717], ["C", "2i", 0.1877, 0.7797, 0.4571], ["C", "2i", 0.2178, 0.4582, 0.4008], ["C", "2i", 0.2594, 0.763, 0.5897], ["C", "2i", 0.2611, 0.191, 0.8368], ["C", "2i", 0.2746, 0.6007, 0.561], ["C", "2i", 0.3173, 0.2546, 0.725], ["C", "2i", 0.3978, 0.2066, 0.9592], ["C", "2i", 0.398, 0.6958, 0.0113], ["N", "2i", 0.1343, 0.6391, 0.3037], ["N", "2i", 0.2304, 0.6106, 0.985], ["N", "2i", 0.3568, 0.299, 0.6262], ["H", "2i", 0.0824, 0.6525, 0.2055], ["H", "2i", 0.0993, 0.3777, 0.1429], ["H", "2i", 0.1702, 0.8999, 0.4663], ["H", "2i", 0.2289, 0.3312, 0.376], ["H", "2i", 0.3022, 0.875, 0.7138], ["H", "2i", 0.3314, 0.5841, 0.6627], ["S", "2i", 0.0098, 0.0779, 0.8088], ["S", "2i", 0.3191, 0.1047, 0.0785]], "relaxed_in": "r²SCAN+rVV10", "starting_structure": "a measured one from the Crystallography Open Database"}, "values": {"r²SCAN_gap_without_the_coupling_eV": 1.19, "r²SCAN_gap_with_the_coupling_eV": 1.19, "valence_top_at": "zone-boundary point k = (0.5, 0, −0.5)", "conduction_bottom_at": "near k = (0.04, 0.46, −0.38)", "valence_spin_splitting_meV": 0, "valence_spin_splitting_coefficient_α_eV_Å": 0, "conduction_spin_splitting_meV": 0, "conduction_spin_splitting_coefficient_α_eV_Å": 0}, "ground_state": {"method": "r²SCAN+rVV10", "program": "dft", "energy_above_hull_meV_per_atom": 286, "magnetic_order": "none"}, "notes_on_the_results": {"notes": ["Without the coupling, neither edge is a threefold level that lies clear of the other bands, so no split-off energy is given.", "The remaining notes are on the crystal's structure and ground state.", "In our tests on crystals of molecules, so narrow a gap in r²SCAN+rVV10 was typically 40 to 50% narrower than HSE06's."]}, "run_times": {"this_property": ["r²SCAN single point, 2 runs (41 atoms): 6 s (24 k-points) and 15 s (80 k-points) on 16 vCPUs (AMD EPYC).", "r²SCAN single point with band energies, 3 runs (41 atoms, 24 k-points): from 14 s (bands at 60 k-points) to 21 s (bands at 107 k-points) on 16 vCPUs (AMD EPYC), summing to 49 s.", "r²SCAN+SOC single point with band energies (41 atoms, 24 k-points, with a search for the band edges over many further k-points): 23 s on 16 vCPUs (AMD EPYC).", "Together these used 25 vCPU-minutes."]}}